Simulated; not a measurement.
{"formula": "Pt3Cu2Ag", "space_group": "P-3m1", "property": "optical response and colour of a metal", "method": {"name": "r²SCAN", "program": "dft", "known_error": "In our tests on 21 metals, its reflectance near 633 nm missed the measured one by 4 percentage points in the median, but by 19 to 28 in copper, TiN and AuAl₂, and in an earlier test by 38 in VN."}, "notes": ["The spectrum is that of independent particles, without local fields or spin–orbit coupling. The free electrons' damping isn't calculated, but taken as 0.1 eV. The transitions between bands are smeared by 0.1 eV, and their lifetimes, which would smooth peaks and dips, are left out.", "A reflectance is a flat surface's at normal incidence, and the colour is that of its mirror reflection in daylight. They and ε are means over polarisations. The film is free-standing and has that mean ε, and the sunlight is AM1.5G. The sphere is far smaller than the wavelength, and a value for a range is a mean over photon energy.", "r²SCAN puts the filled d bands of Cu too high, so any transitions from them begin too low, in a true metal by some tenths of an eV.", "The lowest plasmon is taken as the first energy at which ε₁ rises through zero with an ε₂ under 2, or under 5 if that zero is sharp. The strongest peak of energy loss can lie far higher. Over 8 eV ε₁ often grazes zero, so the plasmon can be many eV wide, and another zero could have counted. Its energy hasn't been tested against measurement."], "values": {"unscreened_plasma_energy_of_free_electrons_eV": 6.99, "least_unscreened_plasma_energy_over_polarisations_eV": 5.0, "polarisation_of_plasmon_and_onset": "across c", "lowest_plasmon_eV": 23.48, "interband_onset_eV": null, "reflectance_percent": {"450 nm": 58, "550 nm": 62, "633 nm": 66, "650 nm": 67}, "permittivity_at_633_nm": {"ε1": -11, "ε2": 17}, "interband_ε2": {"0.5 eV": 51, "0.75 eV": 45, "1 eV": 37, "1.25 eV": 26, "1.5 eV": 20, "2 eV": 16, "3 eV": 10, "5 eV": 5.1}, "plasmonic_quality_−ε1/ε2_at_633_nm": 0.62, "colour_CIELAB": {"L*": 83, "a*": 1, "b*": 4, "C*": 4}, "sunlight_absorbed_by_an_opaque_piece_percent": 29, "daylight_through_a_10_nm_film_percent": 26, "width_of_hyperbolic_range_eV": 0.0, "absorption_of_a_small_sphere_in_water_um2_per_um3": {"400 to 700 nm": 19, "700 to 1350 nm": 3.6}, "mean_interband_ε2_from_800_to_2500_nm": 36}, "structure": {"cell": {"a": 2.749, "c": 13.223}, "sites": [["Pt", "1a", 0, 0, 0], ["Pt", "2d", "1/3", "2/3", 0.3174], ["Cu", "2d", "1/3", "2/3", 0.8408], ["Ag", "1b", 0, 0, 0.5]], "relaxed_in": "r²SCAN", "starting_structure": "a calculated one from the Open Quantum Materials Database"}, "ground_state": {"method": "r²SCAN", "program": "dft", "energy_above_hull_meV_per_atom": 4, "magnetic_order": "none"}, "notes_on_the_results": {"notes": ["The free electrons' plasma energy is 6.99 eV (7.8 across c and 5.0 along c). The plasmon is given for light polarised across c, where the crystal conducts best. That polarisation's ε₁ first rises through zero at 5.51 eV, but with an ε₂ of 4.6 that is too damped to count as a plasmon. With such a loss a zero counts only if its width is under a fifth of its energy, and this one's width is 4.16 eV. The lowest zero that is sharp, or has little loss, is the plasmon at 23.48 eV.", "Up to 8 eV, the mean ε₂ of the transitions between bands has a local peak of 54 at 0.6 eV. For light polarised across c, the ε₂ of the transitions between bands is already over 1 at 0.3 eV, the lowest energy that is looked at, so no onset is given. A clear window, in which it stays under 1 just above the plasmon, is looked for only where the plasmon lies under 5 eV.", "At 633 nm, depending on the polarisation, it reflects 67% across c and 64% along c, a contrast of 3 points.", "The absorption of a small sphere of it in water has no strong, clear peak between 0.5 and 5 eV, but rises to 85 μm² per μm³ by 5 eV. The sphere's plasmon needs ε₁ near −3.5 and a small ε₂.", "From 6.75 eV to 7.66 eV, ε₁ is negative for one polarisation and positive for another, and that is the widest of several such stretches. But to count as hyperbolic it has to be larger in size than ε₂ in both, and no such range is 0.05 eV wide. Within that stretch it comes nearest at 7.04 eV, where ε is −0.25 + 4.9i across c and 0.34 + 4.1i along c."]}, "run_times": {"this_property": ["r²SCAN single point with independent-particle optics (6 atoms, 882 k-points, 103 bands, k·p interpolation between the k-points): 96 s on 4 vCPUs (AMD EPYC)."]}}